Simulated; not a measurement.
{"formula": "SrEuW4O12", "space_group": "Pmm2", "property": "band gap", "method": {"name": "HSE06, without phonons or spin–orbit coupling", "program": "dft", "known_error": "In our tests HSE06 left no gap in two magnets that are measured to have one of about 1 eV or more."}, "notes": ["The calculation keeps the crystal's symmetry, so it could miss a gap that needs orbitals or charges to order, or atoms to pair.", "Spin–orbit coupling, which is left out, can open a gap in a partly filled 4d or 5d shell.", "An atomic sphere holds only a third to three quarters of a 4d or 5d ion's spin.", "The remaining notes are on the crystal's structure and ground state.", "r²SCAN puts Eu's filled 4f levels too high, which narrows the gap of a compound of divalent Eu or closes it, and its volume can be 5% too small.", "The magnetic orders were compared without spin–orbit coupling, which is strong on W, and can change which is lowest.", "r²SCAN+U can choose the wrong magnetic order, or give one to a crystal that really has none.", "With a U, an order of the d orbitals can distort a crystal far more than it really does."], "caution": "Some of these results are doubtful; see the notes after them.", "structure": {"cell": {"a": 5.489, "b": 5.52, "c": 7.835}, "sites": [["Sr", "1a", 0, 0, 0], ["Eu", "1d", 0.5, 0.5, 0.4982], ["W", "1b", 0, 0.5, 0.2492], ["W", "1b", 0, 0.5, 0.7491], ["W", "1c", 0.5, 0, 0.2507], ["W", "1c", 0.5, 0, 0.7503], ["O", "1b", 0, 0.5, 0.5059], ["O", "1b", 0, 0.5, 0.9915], ["O", "1c", 0.5, 0, 0.0024], ["O", "1c", 0.5, 0, 0.4981], ["O", "4i", 0.2511, 0.2528, 0.748], ["O", "4i", 0.2541, 0.2475, 0.2508]], "relaxed_in": "r²SCAN+U (U = 3 eV on W)", "starting_structure": "a calculated one from the Alexandria database"}, "values": {"band_gap_eV": 0.0, "sizes_of_the_largest_moments_within_atomic_spheres_μB": {"Eu": 6.83, "W": 0.27}}, "ground_state": {"method": "r²SCAN+U", "program": "dft", "energy_above_hull_meV_per_atom": 72, "band_gap_eV": 0.0, "band_gap_with_spin_orbit_eV": 0.0, "magnetic_order": "ferrimagnetic", "kind_of_order_is_decided_in_this_method": false}, "notes_on_the_results": {"notes": ["Neither spin has a gap at the Fermi level in HSE06.", "HSE06's run for the gap ends with other moments than the ground state's: the net moment per formula unit goes from 5.98 to 6.62 μB.", "The remaining notes are on the crystal's structure and ground state.", "The crystal's structure is within 0.1 Å of space group P4/mmm.", "The crystal's relaxation began in space group Amm2 with 18 atoms in the primitive cell, and didn't keep that symmetry.", "The magnetic order is undecided, since most of the net moment is that of Eu spins, alone or in chains or layers, on which the other spins' couplings largely cancel, and no order was obtained that differs only in that these alternate.", "The crystal comes out as a metal with its U, which suits insulators: a U favours moments, and an order of charges or orbitals that would open a gap can be missed.", "Spin–orbit coupling takes the ground state's density of states at the Fermi level from 0.10 to 0.13 per eV per atom."]}, "run_times": {"this_property": ["HSE06 single point with band energies, 2 runs (18 atoms, 64 k-points, bands at 8 k-points, spin-polarised): 6.3 to 9.3 min each on 16 vCPUs (Intel Xeon).", "PBEsol+U single point, 5 runs (18 atoms, 12 k-points, spin-polarised): 12 to 36 s each on 4 vCPUs, summing to 95 s.", "PBEsol+U search for the lowest filling of the orbitals (18 atoms, 12 k-points, spin-polarised, light settings): 3.2 min on 4 vCPUs (AMD EPYC).", "Together these used 4.5 vCPU-hours."]}}